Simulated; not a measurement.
{"material": "amorphous SiO₂/largely crystalline HfO₂ with an oxide layer of 50% Lu and 50% Sr", "family": "dipole layers between amorphous silica and largely crystalline hafnia", "design": {"dopant": "Sr", "codopant": "Lu", "share": 50}, "added_cations_1e14_per_cm2": {"Lu": 3.63, "Sr": 3.63}, "method": "Learned potentials made this structure. NEP89 quenched the two films, and PET-MAD relaxed them, and then, with every mass set to 25 u, melted the middle of the stack at 5000 K, held it at 3200 K for 4.5 ps, cooled it to 1400 K in 9 ps and then to 100 K, and relaxed it. r²SCAN at 500 eV (PAW, Γ point, dipole correction) then relaxed it for up to 12 steps, towards 0.12 eV/Å. Atoms tagged 0 stayed where the potentials put them, and those tagged 2 moved as one body. The undoped stacks' and crystalline oxides' values were calculated beforehand in the DFT code, with the same PAW files. A threshold shift is the vacuum step of a blank, which is the same stack with a layer of HfO₂, less this stack's.", "check_against_measurements": "This method missed its check: for six elements, differences between mean shifts were 0.32 V off, where 0.25 was allowed and predicting no change gives 0.44. That supports a large change's direction, and not its size. The other quantities are unchecked. No measured shift was compared for Lu. Measured with Sr alone, in other stacks: the most negative of five caps of unknown dose (Kirsch et al., Applied Physics Letters, 2008), whose shifts were 0.25 to 0.6 V in size (Sivasubramani et al., VLSI Symposium 2007).", "limits": "There is no silicon channel, gate metal or fixed charge, and the layer was put at the interface by hand. The potentials have no explicit long-range electrostatics. PET-MAD's energies favour large dipoles more than r²SCAN's do, so it probably exaggerates differences between layers. The slab's free faces can set its gap. The melt's height is fixed by an assumed volume for each oxide, which the added thickness mostly repeats.", "note": "This is one small glass. Its step scatters from glass to glass by 0.6 to 1.2 V, depending on the layer, so only the mean of many is a prediction. A state's shares are as the DFT code divides it among the atoms, and another division would give other shares.", "zero_of_the_shifts": "The blank only adds HfO₂ to HfO₂, which should shift nothing, yet its vacuum step lies 0.26 ± 0.05 V from that of the stack with no layer, for an unknown cause. So the zero of these shifts is unsure by about that much, and those from the blank were mostly more negative than the measured ones.", "threshold_shift_of_all_cells_V": {"mean": -0.801, "standard_error": 0.08, "cells": 128, "mean_from_the_stack_with_no_layer": -0.537}, "r2SCAN": {"vacuum_step_hafnia_less_silica_eV": -0.654, "slab_gap_eV": 4.29, "highest_filled_state_shares": {"O": 0.88, "Si": 0.02, "Hf": 0.01, "Sr": 0.01, "Lu": 0.08}, "lowest_empty_state_shares": {"O": 0.61, "Si": 0.05, "Hf": 0.15, "Sr": 0.06, "Lu": 0.13}, "threshold_shift_V": -1.345, "largest_force_left_eV_per_angstrom": 0.119, "dopants": {"Lu": {"effective_coordination_number": 5.49, "oxygen_bond_angstrom": 2.222, "share_of_its_oxygens_on_Si": 0.56, "share_of_its_oxygens_on_Hf": 0.67}, "Sr": {"effective_coordination_number": 4.83, "oxygen_bond_angstrom": 2.501, "share_of_its_oxygens_on_Si": 0.65, "share_of_its_oxygens_on_Hf": 0.53}}, "Si_O_Si_bridges": 40, "oxygens_on_one_Si": 16, "O_O_bonds": 0}, "HSE06_on_that_structure": {"vacuum_step_hafnia_less_silica_eV": -0.732, "slab_gap_eV": 5.377}, "structure_from_the_learned_potentials": {"cell_angstrom": [10.5, 10.5, 29.0], "elements": "O O O O Si O O Si O O O Si O O Si O O Si O O O O O O O O O O Si O Si O Si O O Si O Si O O O O Si O Si O O Si O O Si Si Si O O Si O O O O O Si Si O Si Si O Si Si Si O O O O O O O O O O O Hf Hf O Hf Hf O O O O O O O O O O O O O Hf O Hf O Hf O O O Hf O O O O Hf O O O O O Hf O Hf O Hf Hf Hf Hf Hf Hf Hf Hf O O O Hf Hf O O Hf O O O Hf O Hf Sr Lu Sr O Sr O Sr O O Lu Lu O O Lu O O O O", "tags": "101111010100111100110011010010011000100010010101010101110000000101001001112111112221212111222121222222121211122211112212112111112122122222221112111111111111111111", "positions_angstrom": [[1.027, 2.083, 9.782], [8.316, 8.392, 5.495], [6.215, 2.578, 13.04], [2.579, 8.089, 11.309], [0.779, 2.742, 13.612], [6.004, 8.805, 13.592], [6.318, 6.711, 5.317], [6.489, 3.671, 14.195], [1.421, 1.264, 5.571], [5.104, 3.818, 15.13], [6.534, 1.057, 5.996], [5.37, 5.598, 6.008], [4.551, 9.677, 10.476], [4.081, 5.095, 9.699], [0.929, 10.231, 14.106], [1.339, 1.304, 14.383], [9.181, 1.003, 5.637], [1.27, 0.757, 8.868], [9.215, 1.049, 10.424], [0.057, 2.523, 12.154], [0.269, 9.429, 5.771], [5.67, 9.144, 5.803], [1.339, 9.948, 12.568], [3.542, 7.602, 9.014], [2.613, 5.385, 7.612], [8.376, 7.369, 12.565], [7.86, 4.992, 8.173], [8.038, 2.604, 7.353], [7.968, 0.07, 10.726], [3.978, 0.631, 5.772], [2.709, 4.539, 6.227], [9.126, 6.157, 10.154], [4.027, 8.127, 10.485], [3.137, 3.019, 6.525], [5.168, 0.045, 8.069], [8.206, 8.943, 8.396], [1.353, 9.982, 9.862], [0.126, 0.5, 6.154], [1.202, 4.577, 5.635], [2.591, 0.856, 7.941], [10.206, 3.285, 14.64], [9.595, 8.329, 7.817], [6.825, 8.054, 6.078], [7.052, 4.986, 13.477], [2.78, 1.459, 6.44], [4.333, 1.832, 10.012], [8.992, 4.563, 5.833], [9.611, 6.845, 11.598], [10.44, 6.802, 5.843], [2.224, 3.446, 13.46], [10.389, 5.257, 6.316], [1.283, 9.07, 11.206], [3.793, 6.082, 8.452], [7.823, 10.34, 12.29], [9.359, 3.607, 9.947], [2.29, 8.763, 16.617], [3.939, 5.173, 5.34], [8.042, 10.459, 7.83], [7.034, 8.044, 7.707], [0.086, 0.824, 7.766], [4.993, 6.322, 7.409], [9.786, 8.22, 6.202], [7.77, 4.099, 6.823], [10.45, 8.192, 11.16], [9.235, 4.966, 9.042], [5.058, 0.49, 9.629], [6.305, 4.276, 6.165], [5.329, 0.082, 6.446], [10.161, 2.346, 10.608], [7.97, 1.132, 6.718], [10.423, 5.112, 7.95], [5.023, 7.172, 11.255], [1.531, 5.259, 18.732], [1.578, 0.102, 19.258], [5.709, 7.157, 23.629], [9.959, 7.228, 20.026], [4.992, 5.076, 17.657], [7.109, 10.422, 19.81], [4.441, 10.367, 19.881], [3.988, 5.922, 13.672], [8.472, 1.906, 21.867], [1.752, 8.903, 23.255], [4.338, 0.154, 22.156], [0.068, 5.862, 12.429], [9.586, 3.656, 22.156], [5.78, 5.468, 19.583], [5.75, 5.4, 21.673], [7.103, 7.01, 19.205], [8.444, 7.745, 15.425], [7.134, 10.471, 14.954], [8.151, 7.152, 23.682], [2.9, 0.154, 23.68], [3.223, 5.404, 21.868], [4.258, 2.301, 17.36], [0.459, 7.156, 23.627], [4.285, 4.02, 19.953], [5.709, 3.653, 23.631], [0.502, 8.902, 21.67], [2.9, 3.653, 23.683], [1.751, 5.403, 23.255], [8.151, 0.153, 23.68], [7.004, 8.902, 23.257], [5.8, 6.9, 15.454], [1.752, 1.901, 23.256], [2.799, 4.345, 16.28], [0.5, 5.404, 21.669], [9.676, 0.262, 20.099], [0.152, 9.029, 19.34], [4.656, 7.146, 20.005], [3.223, 1.905, 21.867], [8.474, 8.903, 21.866], [8.471, 5.405, 21.865], [8.05, 7.616, 17.4], [3.355, 9.965, 17.06], [3.318, 7.607, 16.163], [1.616, 9.308, 15.23], [8.15, 3.655, 23.683], [5.75, 1.896, 21.674], [4.143, 5.835, 15.612], [0.499, 1.895, 21.671], [3.094, 4.17, 18.28], [6.257, 8.817, 17.536], [7.002, 1.902, 23.258], [5.936, 8.852, 19.548], [3.359, 0.764, 18.558], [10.194, 5.427, 19.23], [0.414, 1.838, 19.567], [6.103, 3.204, 17.154], [4.337, 3.655, 22.16], [7.824, 1.644, 19.319], [2.9, 7.153, 23.681], [5.751, 8.901, 21.673], [6.921, 3.657, 18.987], [9.588, 0.154, 22.154], [7.003, 5.403, 23.258], [3.223, 8.904, 21.866], [0.46, 3.656, 23.625], [4.338, 7.156, 22.157], [5.71, 0.155, 23.629], [0.459, 0.154, 23.627], [1.314, 8.373, 17.809], [8.156, 9.035, 13.924], [7.428, 3.345, 15.523], [9.588, 7.154, 22.154], [2.494, 5.427, 11.887], [5.89, 6.774, 13.122], [5.785, 3.574, 10.402], [9.53, 1.834, 18.162], [9.259, 5.474, 14.638], [2.128, 2.466, 18.737], [8.928, 1.417, 15.87], [6.601, 0.812, 10.226], [6.944, 1.483, 17.562], [3.354, 2.461, 15.104], [5.277, 9.161, 15.688], [8.114, 9.125, 9.98], [9.16, 5.883, 17.591], [5.852, 0.485, 13.211], [9.767, 3.585, 20.035], [4.383, 0.622, 14.669], [9.182, 9.028, 18.031], [9.842, 10.116, 14.288]]}, "structure_after_r2SCAN": {"cell_angstrom": [10.5, 10.5, 29.0], "elements": "O O O O Si O O Si O O O Si O O Si O O Si O O O O O O O O O O Si O Si O Si O O Si O Si O O O O Si O Si O O Si O O Si Si Si O O Si O O O O O Si Si O Si Si O Si Si Si O O O O O O O O O O O Hf Hf O Hf Hf O O O O O O O O O O O O O Hf O Hf O Hf O O O Hf O O O O Hf O O O O O Hf O Hf O Hf Hf Hf Hf Hf Hf Hf Hf O O O Hf Hf O O Hf O O O Hf O Hf Sr Lu Sr O Sr O Sr O O Lu Lu O O Lu O O O O", "tags": "101111010100111100110011010010011000100010010101010101110000000101001001112111112221212111222121222222121211122211112212112111112122122222221112111111111111111111", "positions_angstrom": [[1.033, 2.074, 9.793], [8.316, 8.392, 5.495], [6.123, 2.576, 12.813], [2.592, 8.091, 11.251], [0.656, 2.784, 13.512], [5.886, 8.882, 13.316], [6.318, 6.711, 5.317], [6.387, 3.724, 13.909], [1.421, 1.264, 5.571], [4.991, 3.898, 14.807], [6.534, 1.057, 5.996], [5.37, 5.598, 6.008], [4.415, 9.791, 10.44], [4.03, 5.131, 9.722], [0.816, 10.298, 13.964], [1.226, 1.357, 14.296], [9.181, 1.003, 5.637], [1.27, 0.757, 8.868], [9.189, 1.047, 10.244], [-0.126, 2.448, 12.12], [0.269, 9.429, 5.771], [5.67, 9.144, 5.803], [1.329, 10.01, 12.461], [3.477, 7.631, 8.917], [2.613, 5.385, 7.612], [8.257, 7.445, 12.41], [7.86, 4.992, 8.173], [8.038, 2.604, 7.353], [7.933, 0.12, 10.62], [3.978, 0.631, 5.772], [2.709, 4.539, 6.227], [9.114, 6.182, 10.106], [4.0, 8.196, 10.359], [3.137, 3.019, 6.525], [5.168, 0.045, 8.069], [8.206, 8.943, 8.396], [1.337, 9.951, 9.802], [0.126, 0.5, 6.154], [1.202, 4.577, 5.635], [2.591, 0.856, 7.941], [10.134, 3.364, 14.559], [9.595, 8.329, 7.817], [6.825, 8.054, 6.078], [6.95, 4.983, 13.096], [2.78, 1.459, 6.44], [4.309, 1.921, 9.978], [8.992, 4.563, 5.833], [9.537, 6.876, 11.558], [10.44, 6.802, 5.843], [2.094, 3.456, 13.234], [10.389, 5.257, 6.316], [1.282, 9.061, 11.156], [3.793, 6.082, 8.452], [7.788, 10.492, 12.183], [9.37, 3.617, 9.928], [2.197, 8.817, 16.409], [3.939, 5.173, 5.34], [8.042, 10.459, 7.83], [7.034, 8.044, 7.707], [0.086, 0.824, 7.766], [4.993, 6.322, 7.409], [9.786, 8.22, 6.202], [7.77, 4.099, 6.823], [10.451, 8.18, 11.141], [9.235, 4.966, 9.042], [4.998, 0.568, 9.587], [6.305, 4.276, 6.165], [5.329, 0.082, 6.446], [10.123, 2.32, 10.549], [7.97, 1.132, 6.718], [10.423, 5.112, 7.95], [5.158, 7.311, 10.954], [1.37, 5.433, 18.395], [1.397, 0.281, 18.897], [5.508, 7.335, 23.268], [9.751, 7.408, 19.672], [4.842, 5.212, 17.316], [6.929, 10.57, 19.496], [4.257, 10.547, 19.539], [3.926, 6.008, 13.342], [8.27, 2.084, 21.505], [1.55, 9.081, 22.894], [4.136, 0.332, 21.795], [-0.065, 5.876, 12.424], [9.384, 3.834, 21.794], [5.603, 5.644, 19.237], [5.548, 5.578, 21.312], [6.94, 7.177, 18.926], [8.352, 7.828, 15.208], [6.956, 10.521, 14.74], [7.95, 7.33, 23.32], [2.698, 0.331, 23.318], [3.021, 5.582, 21.506], [4.108, 2.425, 17.034], [0.257, 7.334, 23.266], [4.093, 4.191, 19.609], [5.508, 3.831, 23.269], [0.3, 9.08, 21.309], [2.698, 3.831, 23.322], [1.55, 5.581, 22.894], [7.949, 0.331, 23.318], [6.802, 9.08, 22.895], [5.723, 6.962, 15.163], [1.55, 2.079, 22.894], [2.671, 4.482, 15.939], [0.298, 5.582, 21.308], [9.492, 0.444, 19.742], [0.013, 9.2, 19.03], [4.46, 7.316, 19.637], [3.021, 2.083, 21.505], [8.272, 9.081, 21.505], [8.27, 5.582, 21.504], [7.944, 7.786, 17.152], [3.237, 10.059, 16.781], [3.226, 7.69, 15.891], [1.427, 9.312, 15.065], [7.949, 3.833, 23.322], [5.548, 2.073, 21.312], [4.042, 5.93, 15.291], [0.298, 2.073, 21.31], [2.908, 4.329, 17.938], [6.149, 8.953, 17.224], [6.801, 2.08, 22.896], [5.752, 9.014, 19.216], [3.176, 0.921, 18.222], [10.048, 5.592, 18.933], [0.237, 2.02, 19.21], [5.957, 3.346, 16.86], [4.135, 3.833, 21.798], [7.657, 1.792, 19.018], [2.698, 7.331, 23.319], [5.549, 9.079, 21.312], [6.746, 3.813, 18.684], [9.386, 0.332, 21.793], [6.801, 5.581, 22.896], [3.021, 9.082, 21.505], [0.258, 3.833, 23.264], [4.136, 7.333, 21.795], [5.508, 0.333, 23.268], [0.257, 0.332, 23.266], [1.259, 8.425, 17.628], [8.032, 9.136, 13.755], [7.325, 3.492, 15.248], [9.386, 7.332, 21.793], [2.311, 5.421, 11.732], [5.876, 6.845, 12.858], [5.766, 3.672, 10.462], [9.346, 2.016, 17.831], [9.101, 5.506, 14.587], [1.94, 2.63, 18.353], [8.746, 1.492, 15.615], [6.547, 0.844, 10.16], [6.768, 1.627, 17.264], [3.268, 2.511, 14.861], [5.135, 9.246, 15.404], [8.078, 9.133, 9.97], [9.001, 6.008, 17.293], [5.664, 0.492, 12.854], [9.587, 3.754, 19.69], [4.236, 0.677, 14.345], [9.106, 9.231, 17.661], [9.726, 10.203, 14.072]]}, "run_times": ["melt and quench of 2 cells with the learned potential PET-MAD, 64 runs (162 atoms): 1,963 to 6,374 s each on 4 vCPUs (AMD EPYC, Intel Xeon).", "r²SCAN relaxation, 128 runs (162 atoms): 132 to 959 s each on 16 vCPUs (AMD EPYC, Intel Xeon).", "HSE06 single point, 4 runs (162 atoms): 443 to 1,154 s each on 16 vCPUs (AMD EPYC, Intel Xeon)."]}